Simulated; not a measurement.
{"formula": "Cu3PSe2S2", "space_group": "Pmn2_1", "property": "point defect", "of": {"defect": "interstitial Cu"}, "method": {"name": "r²SCAN supercell at one k-point, searched from several starting structures in PBEsol, corrected for its size, and set against HSE06's band edges", "program": "VASP 6.6.1, with our DFT code for the band edges and the permittivity, and pydefect 0.10.1 for the correction"}, "notes": ["Charges from +3 to −1 were calculated, in a supercell of 64 atoms whose images lie 11.6 Å apart. There, at one mean-value k-point, away from Γ, VASP relaxed ten defect structures with PBEsol, and then, with r²SCAN, the best at each charge that the defect held. A relaxation stops, often at its first step in the second functional, once it is predicted to gain under 4 meV more in the first or 8 meV in the second, and that gain is counted. One that runs out of steps may have up to 50 meV left. The size correction (after Kumagai and Oba) uses a static permittivity of 11.4 to 11.8 by axis.", "Where Cu has a partly filled d or f shell, its levels are less sure, since r²SCAN misplaces such a shell.", "The remaining notes are on the crystal's structure and ground state.", "r²SCAN puts Cu's and Ag's filled d levels too high, so such a compound's gap is typically 0.6 to 1.1 eV too narrow, and can close."], "caution": "Some of these results are doubtful; see the notes after them.", "values": {"host_band_gap_eV": 1.57, "stable_charges": [1, 0, -1], "transition_levels": [{"charges": "+1/0", "above_valence_band_eV": 0.86, "below_conduction_band_eV": 0.72}, {"charges": "0/-1", "above_valence_band_eV": 1.06, "below_conduction_band_eV": 0.51}], "formation_energy_with_fermi_level_at_valence_band_top_eV": {"+1": 0.81, "0": 1.67, "-1": 2.73}, "formation_energy_with_fermi_level_in_mid_gap_eV": 1.6, "growth_for_these_energies": {"favours_the_defect": "most", "chemical_potentials_from_elements_at_0_K_eV": {"Cu": -0.14}, "in_equilibrium_with": ["the phases into which the crystal would decompose, in its place", "solid Cu₃PS₄ from the Materials Project", "solid Cu₃PSe₃S from our own calculations", "solid CuP₂ from the Materials Project", "solid Cu₃Se₂ from the Materials Project"]}, "opposite_growth": {"chemical_potentials_from_elements_at_0_K_eV": {"Cu": -0.43}, "in_equilibrium_with": ["the phases into which the crystal would decompose, in its place", "solid Cu₃PS₄ from the Materials Project", "solid Cu₃PSe₃S from our own calculations", "solid Cu₂PSe₄ from OQMD"], "adds_to_formation_energy_eV": 0.29}, "unpaired_electrons": {"+1": 0, "0": 1, "-1": 0}, "capture_of_a_carrier": {"charge_before": 0, "captures": "hole", "zero_phonon_line_eV": 0.86, "relaxation_energy_eV": 0.27, "mean_phonon_energy_meV": null, "huang_rhys_factor": null, "classical_barrier_to_nonradiative_capture_eV": null, "emission_peak_if_radiative_eV": 0.59, "emission_width_at_300_K_eV": 0.28}}, "structure": {"cell": {"a": 7.371, "b": 6.509, "c": 6.238}, "sites": [["Cu", "2a", 0, 0.1721, 0], ["Cu", "4b", 0.2476, 0.3406, 0.4621], ["P", "2a", 0, 0.8188, 0.492], ["Se", "2a", 0, 0.1435, 0.6127], ["Se", "2a", 0, 0.8241, 0.1311], ["S", "4b", 0.2348, 0.6623, 0.6016]], "relaxed_in": "r²SCAN", "starting_structure": "a calculated one from the Materials Project"}, "ground_state": {"method": "r²SCAN", "program": "our DFT code", "energy_above_hull_meV_per_atom": 19, "magnetic_order": "none"}, "notes_on_the_results": {"notes": ["Aligned by the mean electrostatic potential, HSE06's valence-band top lies 0.56 eV below r²SCAN's, and its conduction-band bottom 0.20 eV above r²SCAN's, whose gap is 0.81 eV with the supercell's settings. Unless it is said below, a deep level stays put while those edges move, so its depth changes by that edge's shift.", "At a charge of +1, it has 3 Se at 2.45 to 2.83 Å, 1 S at 2.47 Å, 3 Cu at 2.48 to 2.65 Å and 1 P at 2.56 Å. At a charge of 0, with one unpaired electron and 60% of the atoms' spin on two S, one Cu, one P and one Se, it has 1 S at 2.20 Å, 1 P at 2.29 Å, 2 Se at 2.42 to 2.57 Å and 1 Cu at 2.56 Å, and one S atom has moved 0.8 Å off its site. At a charge of −1, it has 1 S at 2.20 Å, 2 Se at 2.34 to 2.53 Å, 2 Cu at 2.48 to 2.65 Å and 1 P at 2.48 Å, and one S atom has moved 0.9 Å off its site.", "These energies put the crystal 19 meV per atom above its competing phases of other formulas, which is within the functional's error, so it is taken as level with them, which narrows the chemical potentials' range or fixes them. From its element at 0 K, whatever else that would form, it costs 0.14 eV less.", "At a charge of 0 the defect can capture a hole from the valence-band top, which frees 0.86 eV. The atoms then rearrange, by 51.9 amu^½ Å in mass-weighted distance, and give 0.27 eV to phonons, so the emission peaks at 0.59 eV. An atom moves by 1.5 Å or more, so that distance is too long if a like site lies nearer. By the forces that set off that motion, the phonons' mean energy is 14 meV, and so the Huang–Rhys factor is 20. That makes the band 0.14 eV wide at half its height in the cold, and 0.28 eV at 300 K. The two states' parabolas cross 0.33 eV up, which is the classical barrier to capture without light. Any error in HSE06's gap passes into these energies. One pair of parabolas doesn't describe so long a move, so the phonons' energy, the Huang–Rhys factor and the barrier can't be trusted. This isn't the light of a transition within Cu's own d or f shells, which wasn't calculated. In our tests in GaN, this method's emission peaks were 0.15 to 0.9 eV too low.", "These further numbers aren't settled. At a charge of 0 the search for a trapped electron found one that is bound by 0.55 eV, but only 15% of it lies on its leading atom. The distortion that traps the electron costs 0.40 eV, so that its light would peak at 0.62 eV.", "The charge 0 is stable by only 0.10 eV, which is within this method's error, so it may not be stable at all. Each charge's spin was chosen at a k-point that splits degenerate levels, and in PBEsol unless another came close there, so a higher one may be the true one. Only its likeliest places were calculated, so a lower one may have been missed. Only the nearest neighbours are listed, so longer bonds may be left out."], "on_the_method": {"known_error": "This sort of defect wasn't checked systematically, but donors' levels deeper than 0.1 eV were 0.4 eV from measured ones on average, and anion vacancies' 0.6 eV; formation energies were 0.5 eV off for Schottky and Frenkel pairs, nearly all in halides, and a like calculation of neutral oxygen vacancies was 0.8 eV off."}}, "run_times": {"this_property": ["Our DFT code, r²SCAN single point (16 atoms, 36 k-points): 16 s on 4 vCPUs (Intel Xeon Platinum 8488C).", "Our DFT code, HSE06 single point with band energies (16 atoms, 54 k-points, bands at 3 k-points): 4.8 min on 16 vCPUs (Intel Xeon).", "Our DFT code, r²SCAN single point with band energies (16 atoms, 64 k-points, bands at 4 k-points): 5 s on 16 vCPUs (AMD EPYC).", "Our DFT code, r²SCAN DFPT Γ-point phonons, permittivity and Born charges with their ground state (16 atoms, 96 k-points, 504-point k-mesh for the density and further k-points of its own for the field's response): 4.5 min on 16 vCPUs (AMD EPYC).", "pydefect, finite-size charge corrections, 20 runs: 1 to 4 s each on 4 vCPUs, summing to 47 s.", "Its runs, timed or not, include those on the perfect crystal, and any on an element, but not those behind its hull of competing phases."]}}